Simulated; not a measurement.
{"film": "amorphous In–Zn oxide (In:Zn = 1:2)", "defect": "one added H", "method": "Plane-wave PAW DFT in VASP 6.6.1, with the potentials In_d, Ga_d_GW, Zn, O and H, at 450 eV, in a periodic amorphous cell of about 72 metal atoms, made self-consistent at the one k-point (¼, ¼, ¼). Each run begins with a rough one in PBEsol, which in a charged cell gives a BRMIX warning, as it starts from neutral atoms. Every run is a single point at a structure that r²SCAN relaxed in our DFT code, in a cell that a learned potential had quenched. A defect's structure is a minimum from a search about one site. It needn't be the lowest there, nor its charge the stable one. The cell has one defect for about 100 O, and a uniform background cancels any charge. Its O are matched to the perfect film's by the least movement, which also names any vacant site, and a distance from the defect is from the nearest of that site and its H. r²SCAN and LAK are meta-GGAs, and HSE06 is a screened hybrid. A shift is a core electron's binding energy, as XPS sees it, less its element's mean in the perfect cell. An initial-state shift has no hole, and is that of the depth of r²SCAN's 1s level, for the metals too. A shift with the hole comes from the cost in total energy of taking an electron from one atom's O 1s, In 3d, Ga 2p or Zn 2p shell and out of the cell, while the valence electrons relax, without spin, and the atoms and the other core electrons are held. That cost less the 1s level's depth is set against its mean over eight O, or two atoms of that metal, drawn at random from the perfect cell, and the difference is added to the initial-state shift. A defect's cell is aligned with the perfect one on the levels of the half of the atoms that lie furthest from the defect. The atoms described are any hydroxyl's O, the nearest metal to any H on metal and, where electrons are trapped, the nearby metal or pair of metals whose spheres gain most s electrons in r²SCAN. Beside an H, those must also match the metals that hold the electrons in our DFT code. If that leaves no O or no metal, the most changed one is added, which is that within 4 Å whose 1s level the defect moves most, up or down. In, Ga and Zn count as bonded to O within 2.65, 2.35 and 2.5 Å, and to H within 2.45, 2.2 and 2.25, and H to O within 1.3.", "film's_making": "The film is modelled by 7 cubic, periodic and stoichiometric cells of 156 atoms, with no surface and no hydrogen of their own. A learned potential cooled each from a melt, at 10 K/ps from 1,900 to 700 K, at no pressure. 1 more of this film's cells was dropped for beginning to crystallise. r²SCAN relaxed the cells to zero pressure, though a cube keeps a shear stress of about 1 GPa, and aged them: it put a vacancy (neutral, and +2) or a proton at each O, or a hydride beside each metal atom, relaxed, undid that and relaxed again, and kept any form that was over 0.04 eV lower with no O–O or metal–metal bond. A wider search can still find lower ones. A sputtered or ALD film isn't made so, and its structure may differ.", "known_errors": "An initial-state shift can have the wrong sign beside a defect: in our first 450 or so defects, r²SCAN's hole added 0.4 to 1.0 eV at a hydroxyl, and took 0.3 to 1.0 eV from a metal with trapped electrons, 0.2 ± 0.1 from a hydride's metal and 0.1 ± 0.2 from an O beside a vacancy. Beside a charged defect that was alone, with no free carriers, the shifts would be roughly 0.2 eV higher for each positive charge and lower for each negative one, which can be 100% of them, and that isn't added. The few drawn atoms leave the zero of the shifts with a hole unsure by about 0.04 eV, or 8% of a shift of 0.5 eV. In five defects' cells, a cutoff of 600 eV or four k-points moved r²SCAN's shifts by at most 0.01 eV, or 2% of their mean size. Between gases, such shifts were within about 5% of those of PySCF with all electrons, though each metal had only two or three gases. No larger cell was tried, and no second code has repeated a film.", "lab_check": "Against hydroxyls' measured O 1s shifts in eight crystalline hydroxides and oxyhydroxides, r²SCAN's were 14% (0.16 eV) off on average, mostly too small, which passes our bar of 25%. LAK's and HSE06's were 12% off. In amorphous InGaZnO₄, ZnGa₂O₄ and ZnAl₂O₄, seven separations of O 1s from a metal's line, less the same in that metal's own oxide, were 92% (0.23 eV) off in r²SCAN, which misses that bar, though the sources themselves scatter by 0.1 to 0.3 eV. The shifts of metal–metal bonds in GaSe and InSe had the right sign and were 33% too small, but are too few for a test. No shift at a vacancy or a hydride was checked.", "series": "XPS shifts: added H atoms in amorphous In–Zn oxide (In:Zn = 1:2)", "cell": {"name": "cell 5, site 127", "atoms_with_no_defect": "In24 Zn48 O84", "side_Å": 12.48, "film's_density_g/cm³": 6.17}, "charge": "−1", "hydrogen_is": "H on metal", "atoms_within_4_Å_of_the_defect_or_described_below,_by_their_numbers_in_this_cell,_xyz_in_Å": "H 156: 0.00 0.00 0.00; Zn 28: 1.40 1.14 -0.50; In 21: -0.65 -1.16 -1.38; Zn 63: -1.13 1.26 0.92; O 102: 0.27 2.48 0.31; O 130: 1.70 -1.13 -1.66; O 116: -1.80 -2.04 0.28; O 119: -2.48 1.08 -0.60; O 127: 2.74 0.37 0.68; O 146: -0.45 0.30 -2.92; O 125: -2.20 0.09 2.04; O 106: 0.31 -0.99 2.95; Zn 34: 2.05 -0.12 2.41; Zn 60: -1.29 -1.96 2.20; Zn 67: 3.15 -1.24 -0.39; Zn 65: -1.90 1.53 -2.41; Zn 44: -3.42 -0.65 0.12; O 94: 2.03 1.99 -2.18; O 103: -0.26 -3.03 -2.18; In 7: 1.64 0.27 -3.39; O 128: -1.13 2.62 2.60; Zn 58: -0.46 3.75 -1.01", "about_this_form": ["This form came from a search for H on metal, which usually isn't the lowest at this charge: in r²SCAN a hydroxyl beside a metal–metal bond is often lower.", "The film doesn't go back once this defect is undone, so its changes include a lasting rearrangement."], "atoms": [{"line": "O 1s of atom 102", "is": "the most changed O within 4 Å", "neighbours_(and_how_many_O_each_metal_has)": "Zn at 1.93 Å (3 O), Zn at 1.96 Å (4 O), Zn at 1.98 Å (4 O), In at 2.25 Å (6 O)", "from_the_defect_Å": 2.52, "in_the_perfect_film": "Zn at 1.90 Å (4 O), Zn at 1.92 Å (4 O), Zn at 2.03 Å (4 O), In at 2.35 Å (6 O)", "moved_from_there_Å": 0.28, "initial-state_shift_in_r²SCAN_eV": -0.11, "of_which_the_change_from_the_perfect_film_eV": -0.36, "shift_with_the_hole_eV": {"r²SCAN": -0.05, "LAK": -0.08, "HSE06": -0.07}}, {"line": "Zn 2p of atom 28", "is": "the nearest metal to an H on metal", "neighbours": "O at 1.93, 1.95 and 1.98 Å; H at 1.87 Å; nearest metal Zn at 2.91 Å", "from_the_defect_Å": 1.87, "in_the_perfect_film": "O at 1.90, 1.97, 1.99 and 2.05 Å; nearest metal Zn at 2.84 Å", "moved_from_there_Å": 0.19, "initial-state_shift_in_r²SCAN_eV": 0.41, "of_which_the_change_from_the_perfect_film_eV": 0.28, "shift_with_the_hole_eV": {"r²SCAN": 0.24, "LAK": 0.23, "HSE06": 0.22}}], "other_atoms_within_4_Å": {"columns": "the atom (and its neighbours), its distance from the defect in Å, its initial-state shift in r²SCAN, and the change in that from the perfect film, in eV", "rows": ["In 21 (5 O and 1 H, was 5 O) 1.92 0.17 0.12", "Zn 63 (4 O and 1 H, was 4 O) 1.93 0.17 -0.13", "O 130 (In3Zn, was In2Zn2) 2.63 -0.30 -0.34", "O 116 (InZn3) 2.73 -0.09 0.09", "O 119 (Zn4) 2.78 0.04 -0.17", "O 127 (Zn4) 2.85 0.24 0.17", "O 146 (In3Zn) 2.97 -0.43 -0.20", "O 125 (InZn4) 3.00 -0.02 -0.13", "O 106 (InZn3) 3.13 -0.05 0.07", "Zn 34 (4 O) 3.17 0.13 0.06", "Zn 60 (5 O) 3.22 0.02 0.16", "Zn 67 (4 O) 3.41 -0.29 -0.17", "Zn 65 (4 O) 3.43 -0.17 -0.07", "Zn 44 (5 O) 3.49 0.38 0.07", "O 94 (In3Zn) 3.58 0.30 -0.01", "O 103 (In3) 3.74 -0.44 -0.18", "In 7 (6 O) 3.78 -0.32 -0.18", "O 128 (In3Zn) 3.86 -0.23 -0.07", "Zn 58 (4 O) 3.91 -0.16 -0.14"]}, "initial-state_shifts_in_r²SCAN_of_the_cell's_84_O": {"mean_change_from_the_perfect_film_of_the_11_within_4_Å_eV": -0.1, "greatest_eV": {"here": 0.69, "at_the_same_sites_in_the_perfect_film": 0.74}, "number_over_+0.8_eV": {"here": 0, "at_the_same_sites_in_the_perfect_film": 0}}, "rough_addition_to_the_shifts_beside_the_defect_if_it_were_alone,_with_no_background_or_free_carriers,_as_a_point_charge_in_the_film's_calculated_static_permittivity_eV": -0.19, "mean_seconds_for_one_hole_on_16_vCPUs,_with_the_last_two_starting_from_r²SCAN's_orbitals": {"the start in PBEsol": 246, "r²SCAN": 539, "LAK": 552, "HSE06": 2428}, "run_times": ["r²SCAN ground state, with core levels and field gradients, in VASP, 2 runs (156 to 157 atoms): 518 to 573 s each on 16 vCPUs (AMD EPYC).", "single points with a core hole in r²SCAN, then LAK, then HSE06, in VASP, 2 runs (157 atoms): 3,475 to 4,059 s each on 16 vCPUs (AMD EPYC).", "LAK ground state, with core levels and field gradients, in VASP (157 atoms): 825 s on 16 vCPUs (AMD EPYC).", "HSE06 ground state, with core levels and field gradients, in VASP (157 atoms): 2,626 s on 16 vCPUs (AMD EPYC)."]}